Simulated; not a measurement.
{"formula": "Ti3Nb3Au2", "space_group": "R32", "property": "electric field gradients and quadrupole couplings", "method": {"name": "r²SCAN", "program": "dft", "known_error": "These runs use's own PAW data, which differ from the ground state's."}, "notes": ["The gradients are for atoms at rest. Vzz is the tensor's principal value of largest size. A coupling is the size of eQVzz/h, for the isotope's tabulated quadrupole moment Q (Stone, IAEA, INDC(NDS)-0833, 2021).", "Spin–orbit coupling is left out, which can move the gradients at and beside Au. In our tests it moved some heavy elements' by next to nothing, and Bi's in Bi₂Se₃ by over half."], "caution": "Some of these results are doubtful; see the notes after them.", "structure": {"cell": {"a": 7.263, "c": 8.964}, "sites": [["Ti", "9d", 0.2527, 0, 0], ["Nb", "9e", 0.7559, 0, 0.5], ["Au", "6c", 0, 0, 0.24]], "relaxed_in": "r²SCAN", "starting_structure": "a guess, made by putting other elements into another crystal's structure, and relaxing or resizing it with learned potentials"}, "values": {"sites": {"Ti": {"Vzz_1e21_V_per_m2": 0.81, "asymmetry": 0.42, "isotope": "49Ti", "quadrupole_coupling_size_MHz": 4.84, "highest_NQR_line_MHz": 1.02}, "Nb": {"Vzz_1e21_V_per_m2": 11.9, "asymmetry": 0.04, "isotope": "93Nb", "quadrupole_coupling_size_MHz": 91.8, "highest_NQR_line_MHz": 15.3}, "Au": {"Vzz_1e21_V_per_m2": -1.23, "asymmetry": 0.0, "Vzz_axis": "along c", "isotope": "197Au", "quadrupole_coupling_size_MHz": 16.3, "highest_NQR_line_MHz": 8.14}}}, "ground_state": {"method": "r²SCAN", "program": "dft", "energy_above_hull_meV_per_atom": 0, "magnetic_order": "none"}, "notes_on_the_results": {"notes": ["By Löwdin's projections in the DFT code, Au's d orbitals hold 9.42 electrons, and dxy + dx²−y² − (dxz + dyz)/2 − dz² is −0.01, with z along the axis of Vzz. These counts move charge from anions to cations, so they compare only between sites with like neighbours, and to about 0.03 electron. A positive imbalance makes Vzz more positive, but uneven p orbitals, which aren't counted, often outweigh it.", "The gradient at Au is less sure than the known error says. Those of linear gold(I) were 11 to 38% too small, and those of square-planar gold(III) up to 1.9 mm/s off, most of all where the measured one is near zero.", "At Ti and Nb, a coarser mesh of k-points may change the gradient by up to a quarter, or by 0.04 × 10²¹ V/m² where it is small."]}, "run_times": {"this_property": ["r²SCAN single point with electric field gradients (8 atoms, 2,916 k-points): 93 s on 4 vCPUs (Intel Xeon).", "r²SCAN single point with electric field gradients on a coarser k-mesh as a check (8 atoms, 1,372 k-points): 84 s on 4 vCPUs (Intel Xeon).", "r²SCAN single point (8 atoms, 686 k-points): 35 s on 4 vCPUs (AMD EPYC).", "Together these used 14 vCPU-minutes."]}}